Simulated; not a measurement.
{"material": "amorphous GeO₂", "defect": "Bi in place of Ge", "method": "These results are calculated by density functional theory, in the hybrid HSE06 unless a key names another functional. The film is modelled by 6 periodic cells, with no surface, which were chosen from 11 for a low energy and a wide gap. First the learned potential PET-MAD-S 1.6 quenched them from the melt at about 60 K/ps, with springs to keep hot anions from pairing. r²SCAN then aged each by keeping whichever of over 100 local disturbances lowered it, and r²SCAN+rVV10 relaxed it to zero stress. Plain r²SCAN then relaxed its atoms once more. Each site is a random Ge atom of a cell. The film only relaxes about the defect, and isn't melted or annealed with it, so an impurity that was there during growth may be bonded otherwise. Our plane-wave PAW DFT code relaxed each charge at fixed volume and spin, first in r²SCAN (500 eV) from distorted starts and from the neighbouring charges' structures, and then in HSE06 (450 eV) from the best of those, at the k-point (¼, ¼, ¼), with Γ too for the band edges. Spin–orbit coupling and zero-point motion are left out. Charged cells have Kumagai and Oba's correction, and vertical levels that of Gake et al., both in our own code, with the film's dielectric constants from perturbation theory in r²SCAN, at Γ in one to three of its cells.", "known_error": "In our tests, mostly on vacancies, H and main-group guests in oxides and nitrides, a site's thermodynamic level in HSE06 moved by 0.05 eV in VASP at the same structures (root mean square), by 0.2 in a cell four times as large, and by 0.2 with 60% more starts, which moved a mean of six sites by 0.1. Most hardly moved, and a few by 1 eV or more. Those starts moved HSE06's vertical levels by 0.4 eV, and formation energies in both HSE06 and r²SCAN by 0.2, apart from two sites in Si₃N₄. Where we compared them, HSE06's gaps of such cells lay from about 1.5 eV under measured ones (SiO₂ and AlN) to about 1 over (Nb₂O₅), so whether a level near an edge is in a real film's gap isn't settled.", "check_against_measurements": "In HSE06, eleven vertical levels in amorphous oxides were 0.9 eV from measured absorption, photoemission and detrapping energies (root mean square), which misses our bar of 0.6, though an absorption also has the attraction that these leave out. The error in a change was 1.2 eV, against 2.1 for predicting none. HSE06's thermodynamic levels in two silicate glasses failed against redox potentials in melts: under 80% of pairs were in order, and changes were worse than predicting none. A melt compensates each charge and these cells don't, and the errors follow the defect's charge, by about 1 eV for each unit.", "definitions": "A level is the Fermi level at which two relaxed charges are equal in energy, whatever barrier lies between them. A vertical level keeps the atoms of its first charge, and has no attraction between electron and hole. Each method's edges are its own highest filled and lowest empty levels of the same cell with nothing added. They can be tail states, and they and the film's own traps can lie on the miscoordinated atoms that a fast quench leaves. U is the level at which a charge gains an electron less that at which it loses one. It is given only at sites where every carrier is on or beside the defect, and the spin on the Bi changes in both steps with no bond between anions made or broken, so its mean needn't be the difference of the mean levels. A carrier counts as spread if under about half of it lies in a sphere of 15 atoms' volume. So small a cell can't hold a shallow, hydrogen-like state. A state with no unpaired electron is spin-restricted. Each method has its own state of each charge, which is the lowest that it found, except that one with a spread carrier has to be 0.7 eV lower to count, and one with a carrier trapped elsewhere 0.5 eV. Charges that weren't tried can be lower, as the film itself can trap further carriers. A bond is any contact within 0.45 Å of the covalent radii's sum that no third atom bridges at over 80°. Formation energies have the Fermi level at the method's own valence edge, and exchange atoms with rhombohedral Bi and Ge. They leave out what the glass itself gained, where undoing the defect shows a gain. If the Bi held all the change, its formal valence would be the charge plus 4. An atom's spin or share is that in its Voronoi cell.", "charges_tried": ["+1", "0", "−1", "−2"], "site": "4 of 6", "place_angstrom": [9.0, 0.45, 7.82], "bonds_of_the_Ge_that_was_there_in_r2scan": "O at 1.73, O at 1.74, O at 1.75, O at 1.76 Å", "the_host_cells_atoms_by_number_of_bonds_in_r2scan": {"Ge": {"4": 35, "5": 1}, "O": {"2": 71, "3": 1}}, "structure_before_relaxing_made_from_the_r2scan_host": {"lattice_angstrom": [[11.869, 0.055, -0.05], [0.055, 12.059, -0.165], [-0.05, -0.165, 12.231]], "positions_angstrom": {"Ge1": [2.55, 2.88, 2.69], "Ge2": [0.16, 8.13, 9.55], "Ge3": [2.22, 9.86, 6.77], "Ge4": [2.23, 8.12, 4.3], "Ge5": [9.19, 2.96, 6.04], "Ge6": [11.21, 7.44, 3.66], "Ge7": [11.16, 3.97, 8.07], "Ge8": [5.9, 1.23, 11.0], "Ge9": [8.82, 8.25, 9.52], "Ge10": [4.68, 5.85, 8.45], "Ge11": [6.89, 10.37, 10.67], "Ge12": [6.5, 4.24, 6.69], "Ge13": [1.86, 4.73, -0.04], "Ge14": [11.54, 9.73, 1.49], "Ge15": [11.7, 7.22, 0.14], "Ge16": [7.9, 3.45, 0.23], "Ge17": [6.11, 8.48, 0.77], "Ge18": [5.13, 2.55, 4.39], "Ge19": [2.1, 11.96, 1.6], "Ge20": [2.7, 9.53, 9.87], "Ge21": [6.92, 7.27, 6.94], "Ge22": [1.34, 5.29, 4.46], "Ge23": [8.05, 2.07, 3.3], "Ge24": [4.08, 11.91, 5.46], "Ge25": [1.48, 6.04, 7.77], "Ge26": [4.33, 10.14, 2.8], "Ge27": [8.66, 8.74, 4.87], "Ge28": [9.6, 11.22, 3.54], "Ge29": [2.97, 0.39, 11.22], "Ge30": [4.07, 6.73, 11.26], "Ge31": [6.05, 11.85, 8.08], "Ge32": [10.84, 10.35, 6.32], "Ge33": [8.56, 6.64, -0.04], "Ge34": [0.94, 2.29, 9.94], "Ge35": [9.85, 2.2, 10.27], "O36": [4.37, 1.22, 11.84], "O37": [3.28, 5.21, 11.53], "O38": [9.49, 7.68, 3.72], "O39": [2.87, 8.48, 5.87], "O40": [5.21, 7.05, 7.27], "O41": [9.08, 0.69, 3.06], "O42": [11.48, 9.03, -0.09], "O43": [8.48, 9.67, 10.5], "O44": [2.34, 1.27, 9.86], "O45": [1.59, 5.37, 6.18], "O46": [4.82, 11.51, 6.96], "O47": [8.25, 10.3, 4.19], "O48": [10.06, 11.11, 7.69], "O49": [2.01, 1.22, 2.9], "O50": [0.86, 10.82, 2.06], "O51": [10.17, 6.46, 0.57], "O52": [7.54, 5.65, 6.63], "O53": [7.71, 5.16, 0.26], "O54": [5.86, 9.32, 11.59], "O55": [7.14, 8.13, 5.43], "O56": [6.97, 11.96, 11.39], "O57": [2.97, 5.57, 8.55], "O58": [11.41, 1.43, 10.43], "O59": [11.81, 8.03, 2.08], "O60": [10.42, 8.44, 8.9], "O61": [5.25, 6.39, 10.01], "O62": [7.65, 2.96, 6.9], "O63": [6.16, 10.44, 9.09], "O64": [4.88, 11.04, 4.17], "O65": [0.99, 5.97, 0.82], "O66": [6.55, 1.58, 4.04], "O67": [5.6, 1.16, 9.27], "O68": [3.53, 10.83, 10.68], "O69": [0.2, 6.82, 10.7], "O70": [10.42, 4.11, 6.49], "O71": [7.63, 2.86, 1.83], "O72": [0.49, 8.37, 4.62], "O73": [2.22, 3.44, 1.09], "O74": [8.57, 6.8, 10.47], "O75": [0.52, 10.03, 7.06], "O76": [4.27, 3.02, 2.95], "O77": [3.05, 8.03, 10.7], "O78": [5.58, 4.02, 5.22], "O79": [4.06, 1.57, 5.38], "O80": [1.22, 7.71, 8.17], "O81": [4.9, 7.24, 0.55], "O82": [5.77, 9.34, 2.24], "O83": [9.91, 8.88, 6.08], "O84": [9.36, 2.65, 11.87], "O85": [0.59, 2.75, 8.27], "O86": [3.69, 11.22, 1.59], "O87": [1.74, 0.5, 0.17], "O88": [1.66, 3.67, 3.96], "O89": [2.48, 11.26, 5.71], "O90": [5.43, 4.32, 8.06], "O91": [10.85, 11.23, 4.78], "O92": [9.81, 1.43, 6.62], "O93": [7.74, 8.15, 8.17], "O94": [8.78, 1.07, 9.45], "O95": [2.99, 9.04, 3.05], "O96": [2.46, 6.46, 3.79], "O97": [8.94, 3.17, 4.34], "O98": [7.73, 7.87, 0.89], "O99": [10.05, 10.32, 2.1], "O100": [0.96, 9.63, 10.01], "O101": [9.92, 3.64, 9.26], "O102": [11.85, 5.51, 8.38], "O103": [7.47, 12.08, 7.09], "O104": [0.98, 3.76, 10.89], "O105": [3.17, 9.77, 8.22], "O106": [11.57, 5.76, 3.92], "O107": [6.6, 2.77, 11.36], "Bi108": [9.0, 0.45, 7.82]}}, "gap_in_hse06_ev": 5.14, "gap_in_r2scan_ev": 3.87, "levels": [{"charges": "+1/0", "above_valence_edge_in_hse06_ev": 2.96, "below_conduction_edge_in_hse06_ev": 2.18, "above_valence_edge_in_r2scan_ev": 1.92}, {"charges": "0/−1", "above_valence_edge_in_hse06_ev": 1.82, "below_conduction_edge_in_hse06_ev": 3.31, "above_valence_edge_in_r2scan_ev": 0.99}, {"charges": "−1/−2", "above_valence_edge_in_hse06_ev": null, "below_conduction_edge_in_hse06_ev": null, "notes_on_hse06": ["Here there is no value, as a carrier is spread over the cell at charge −2."]}, {"charges": "+1/−1", "above_valence_edge_in_hse06_ev": 2.39, "below_conduction_edge_in_hse06_ev": 2.75, "above_valence_edge_in_r2scan_ev": 1.46}], "vertical_levels": [{"from_charge": "0", "to_charge": "+1", "above_valence_edge_in_hse06_ev": 0.51, "below_conduction_edge_in_hse06_ev": 4.62}, {"from_charge": "0", "to_charge": "−1", "above_valence_edge_in_hse06_ev": 3.86, "below_conduction_edge_in_hse06_ev": 1.27}, {"from_charge": "−1", "to_charge": "0", "above_valence_edge_in_hse06_ev": 0.65, "below_conduction_edge_in_hse06_ev": 4.49}], "states_in_hse06": [{"charge": "+1", "unpaired_electrons": 0, "lowest_of_the_charges_tried_at_fermi_levels": "below 2.39 eV", "formation_energy_in_r2scan_ev": 1.73, "correction_included_in_hse06_ev": 0.42, "bonds_of_the_added_Bi": "O at 2.02, O at 2.06, O at 2.50 Å", "new_bonds_between_anions": ["O48–O92 at 1.43 Å"], "other_minima": [{"uncorrected_energy_over_this_in_hse06_ev": 1.11, "unpaired_electrons": 0}], "unpaired_electrons_tried_in_either_method": [0], "starts": {"HSE06": 2, "r²SCAN": 16}, "largest_force_ev_per_angstrom": 0.049, "relaxed_positions_of_atoms_that_moved_over_0.15_angstrom": {"Ge2": [0.07, 8.05, 9.45], "Ge3": [2.24, 10.09, 6.84], "Ge4": [2.17, 8.3, 4.41], "Ge5": [9.2, 2.57, 5.94], "Ge6": [11.2, 7.58, 3.85], "Ge7": [11.26, 3.78, 8.02], "Ge8": [6.06, 1.24, 10.86], "Ge11": [6.75, 10.34, 10.78], "Ge12": [6.66, 4.24, 6.67], "Ge15": [11.66, 7.06, -0.03], "Ge17": [6.01, 8.4, 0.93], "Ge22": [1.4, 5.43, 4.43], "Ge24": [4.34, 11.98, 5.56], "Ge26": [4.21, 10.25, 2.83], "Ge27": [8.64, 9.06, 5.0], "Ge28": [9.55, 11.21, 3.11], "Ge31": [6.3, 11.63, 8.16], "Ge32": [11.06, 10.78, 5.82], "Ge33": [8.5, 6.67, 0.13], "Ge35": [9.92, 2.33, 10.42], "O36": [4.51, 1.21, 11.67], "O38": [9.52, 7.83, 4.11], "O39": [2.87, 8.72, 5.95], "O41": [9.02, 0.68, 2.66], "O42": [11.68, 8.84, -0.09], "O43": [8.39, 9.77, 10.37], "O44": [2.37, 1.12, 9.84], "O45": [1.92, 5.53, 6.07], "O46": [5.45, 11.34, 6.71], "O47": [8.26, 10.4, 3.96], "O48": [10.48, 12.34, 6.67], "O50": [0.74, 10.94, 1.77], "O54": [5.87, 9.28, 11.78], "O55": [7.17, 8.37, 5.58], "O59": [11.78, 8.14, 2.3], "O60": [10.31, 8.55, 8.95], "O63": [5.82, 10.39, 9.32], "O64": [4.85, 11.23, 4.09], "O67": [5.86, 1.08, 9.13], "O68": [3.33, 10.71, 10.96], "O69": [-0.04, 6.67, 10.51], "O70": [10.62, 3.38, 6.45], "O72": [0.45, 8.49, 4.87], "O73": [2.4, 3.53, 1.15], "O74": [8.51, 6.89, 10.65], "O75": [0.51, 10.41, 6.95], "O78": [5.81, 4.04, 5.16], "O79": [4.33, 1.65, 5.62], "O80": [1.1, 7.67, 8.06], "O82": [5.53, 9.22, 2.37], "O83": [9.79, 9.63, 6.22], "O84": [9.49, 2.98, 11.98], "O85": [0.75, 2.68, 8.35], "O87": [1.86, 0.78, 0.2], "O88": [1.65, 3.82, 3.9], "O89": [2.71, 11.54, 5.99], "O91": [11.02, 11.16, 4.13], "O92": [9.35, 0.77, 6.0], "O93": [7.62, 8.07, 8.27], "O94": [8.83, 1.12, 9.83], "O95": [2.74, 9.39, 3.21], "O96": [2.4, 6.71, 3.74], "O97": [8.98, 2.99, 4.27], "O98": [7.66, 7.86, 1.09], "O99": [9.97, 10.28, 1.7], "O100": [0.84, 9.55, 9.94], "O102": [11.82, 5.4, 7.99], "O103": [7.97, 11.33, 7.8], "O105": [3.08, 9.96, 8.35], "O106": [11.59, 5.9, 4.1], "O107": [6.76, 2.77, 11.24], "Bi108": [9.62, -0.6, 9.03]}}, {"charge": "0", "unpaired_electrons": 1, "carriers": "on or beside the defect", "formation_energy_in_r2scan_ev": 3.65, "bonds_of_the_added_Bi": "O at 2.01, O at 2.03, O at 2.15, O at 2.15 Å", "atoms_with_most_spin": [{"atom": "O94", "spin": 0.31, "from_the_added_atom_angstrom": 2.2, "bonds": "Ge at 1.74, Bi at 2.15 Å"}, {"atom": "O92", "spin": 0.26, "from_the_added_atom_angstrom": 2.1, "bonds": "Ge at 1.74, Bi at 2.15 Å"}, {"atom": "Bi108", "spin": 0.21}, {"atom": "O103", "spin": 0.1, "from_the_added_atom_angstrom": 2.0, "bonds": "Ge at 1.74, Bi at 2.03 Å"}], "other_minima": [{"uncorrected_energy_over_this_in_hse06_ev": -0.38, "unpaired_electrons": 1, "carriers": "some trapped elsewhere in the film"}], "unpaired_electrons_tried_in_either_method": [1], "starts": {"HSE06": 2, "r²SCAN": 29}, "largest_force_ev_per_angstrom": 0.039, "relaxed_positions_of_atoms_that_moved_over_0.15_angstrom": {"Ge5": [9.21, 3.06, 5.65], "Ge7": [11.19, 3.83, 7.96], "Ge8": [6.05, 1.23, 10.89], "Ge12": [6.54, 4.35, 6.58], "Ge23": [8.02, 2.13, 3.14], "Ge27": [8.65, 9.02, 4.97], "Ge28": [9.68, 11.37, 3.45], "Ge31": [6.06, 11.6, 8.11], "Ge32": [10.98, 10.59, 6.26], "Ge35": [9.94, 2.25, 10.44], "O36": [4.48, 1.24, 11.65], "O38": [9.51, 7.84, 3.96], "O41": [9.16, 0.84, 2.96], "O47": [8.31, 10.49, 4.1], "O48": [10.6, 11.68, 7.55], "O50": [0.94, 10.75, 1.92], "O52": [7.5, 5.8, 6.41], "O54": [5.85, 9.36, 11.78], "O55": [7.12, 8.4, 5.5], "O58": [11.51, 1.56, 10.63], "O62": [7.78, 3.13, 6.71], "O63": [5.95, 10.32, 9.27], "O67": [5.92, 1.07, 9.15], "O70": [10.55, 3.93, 6.33], "O71": [7.47, 2.7, 1.62], "O75": [0.56, 9.87, 6.98], "O83": [9.77, 9.31, 6.26], "O84": [9.46, 3.04, 11.91], "O87": [1.87, 0.61, 0.2], "O90": [5.56, 4.41, 8.01], "O91": [11.01, 11.21, 4.59], "O92": [9.47, 1.35, 5.78], "O94": [8.85, 0.99, 9.93], "O97": [8.81, 3.46, 4.01], "O99": [10.08, 10.49, 1.98], "O101": [9.91, 3.38, 9.06], "O102": [11.85, 5.37, 8.33], "O103": [7.56, 11.48, 7.24], "O104": [1.14, 3.81, 10.78], "O107": [6.73, 2.79, 11.16], "Bi108": [8.93, 0.82, 7.78]}}, {"charge": "−1", "unpaired_electrons": 0, "carriers": "on or beside the defect", "lowest_of_the_charges_tried_at_fermi_levels": "above 2.39 eV", "formation_energy_in_r2scan_ev": 4.64, "correction_included_in_hse06_ev": 0.11, "bonds_of_the_added_Bi": "O at 2.07, O at 2.08, O at 2.10 Å", "other_minima": [{"uncorrected_energy_over_this_in_hse06_ev": 0.63, "unpaired_electrons": 0}], "unpaired_electrons_tried_in_either_method": [0, 2], "starts": {"HSE06": 2, "r²SCAN": 36}, "largest_force_ev_per_angstrom": 0.029, "relaxed_positions_of_atoms_that_moved_over_0.15_angstrom": {"Ge2": [0.03, 8.0, 9.55], "Ge3": [2.4, 9.92, 6.82], "Ge5": [9.1, 2.43, 5.62], "Ge6": [11.23, 7.55, 3.77], "Ge7": [11.17, 3.68, 7.77], "Ge8": [6.13, 1.23, 10.72], "Ge9": [8.69, 8.09, 9.62], "Ge10": [4.67, 5.74, 8.29], "Ge11": [6.7, 10.29, 10.75], "Ge12": [6.67, 4.15, 6.56], "Ge14": [11.4, 9.8, 1.52], "Ge15": [11.55, 7.21, 0.18], "Ge16": [7.82, 3.57, 0.1], "Ge17": [6.0, 8.43, 0.87], "Ge20": [2.6, 9.45, 9.95], "Ge22": [1.43, 5.43, 4.35], "Ge23": [8.01, 2.06, 3.01], "Ge24": [4.48, 11.91, 5.59], "Ge25": [1.47, 5.94, 7.62], "Ge27": [8.79, 9.1, 5.1], "Ge28": [9.61, 11.63, 3.69], "Ge31": [6.48, 11.54, 8.13], "Ge32": [11.11, 10.86, 6.21], "Ge33": [8.48, 6.65, 0.13], "Ge35": [9.85, 2.48, 10.29], "O36": [4.57, 1.19, 11.51], "O38": [9.58, 7.83, 4.14], "O39": [3.05, 8.66, 5.79], "O40": [5.22, 6.93, 7.11], "O41": [9.07, 0.75, 2.61], "O42": [11.26, 8.98, -0.04], "O43": [8.26, 9.51, 10.56], "O45": [1.93, 5.77, 5.97], "O46": [5.78, 11.36, 6.58], "O47": [8.34, 10.48, 4.19], "O48": [10.78, 12.08, 7.4], "O49": [1.83, 1.26, 2.89], "O50": [0.87, 10.83, 1.53], "O51": [10.07, 6.45, 0.76], "O52": [7.62, 5.63, 6.5], "O53": [7.49, 5.25, 0.38], "O54": [5.69, 9.45, 11.86], "O55": [7.3, 8.34, 5.63], "O56": [7.06, 11.92, 11.27], "O57": [2.95, 5.44, 8.43], "O59": [11.74, 8.14, 2.18], "O60": [10.28, 8.49, 9.01], "O61": [5.14, 6.33, 9.87], "O62": [7.77, 2.82, 6.73], "O63": [5.81, 10.36, 9.26], "O66": [6.52, 1.53, 3.78], "O67": [5.94, 1.02, 9.0], "O68": [3.27, 10.78, 10.82], "O69": [-0.07, 6.72, 10.71], "O70": [10.56, 3.16, 6.24], "O71": [7.42, 2.76, 1.55], "O72": [0.56, 8.35, 4.77], "O73": [2.17, 3.58, 1.2], "O74": [8.59, 6.7, 10.64], "O75": [0.69, 10.08, 6.94], "O78": [5.72, 4.0, 5.1], "O79": [4.34, 1.57, 5.53], "O80": [1.09, 7.53, 8.22], "O81": [4.96, 7.11, 0.44], "O82": [5.5, 9.14, 2.37], "O83": [9.94, 9.52, 6.34], "O84": [9.43, 3.22, 11.81], "O87": [1.95, 0.87, 0.18], "O89": [2.93, 11.48, 6.22], "O90": [5.55, 4.27, 7.92], "O91": [11.19, 11.27, 4.51], "O92": [9.12, 0.76, 5.26], "O93": [7.57, 7.86, 8.34], "O94": [8.8, 1.23, 9.76], "O95": [2.75, 9.33, 3.09], "O96": [2.48, 6.62, 3.59], "O97": [8.76, 3.24, 4.08], "O99": [10.05, 10.49, 2.24], "O100": [0.84, 9.5, 10.0], "O101": [10.01, 3.72, 9.07], "O102": [11.74, 5.32, 7.7], "O103": [8.14, 11.13, 8.02], "O105": [3.19, 9.58, 8.33], "O107": [6.74, 2.82, 11.07], "Bi108": [9.78, -0.57, 9.31]}}, {"charge": "−2", "unpaired_electrons": 1, "carriers": "some spread over the cell", "bonds_of_the_added_Bi": "O at 2.07, O at 2.08, O at 2.11 Å", "atoms_with_most_spin": [{"atom": "Ge10", "spin": 0.02, "from_the_added_atom_angstrom": 7.8, "bonds": "O at 1.76, O at 1.76, O at 1.76, O at 1.77 Å"}], "unpaired_electrons_tried_in_either_method": [1], "starts": {"HSE06": 2, "r²SCAN": 30}, "largest_force_ev_per_angstrom": 0.031, "relaxed_positions_of_atoms_that_moved_over_0.15_angstrom": {"Ge2": [0.03, 8.01, 9.54], "Ge3": [2.4, 9.92, 6.84], "Ge5": [9.1, 2.43, 5.62], "Ge6": [11.23, 7.54, 3.78], "Ge7": [11.16, 3.69, 7.76], "Ge8": [6.12, 1.24, 10.73], "Ge9": [8.68, 8.1, 9.62], "Ge10": [4.66, 5.72, 8.31], "Ge11": [6.69, 10.3, 10.78], "Ge12": [6.67, 4.15, 6.58], "Ge14": [11.39, 9.78, 1.52], "Ge15": [11.55, 7.2, 0.17], "Ge16": [7.82, 3.58, 0.1], "Ge17": [6.01, 8.43, 0.91], "Ge20": [2.61, 9.44, 9.97], "Ge22": [1.44, 5.42, 4.37], "Ge23": [8.0, 2.05, 3.01], "Ge24": [4.48, 11.91, 5.61], "Ge25": [1.47, 5.93, 7.64], "Ge27": [8.78, 9.09, 5.1], "Ge28": [9.61, 11.62, 3.68], "Ge31": [6.49, 11.53, 8.14], "Ge32": [11.11, 10.85, 6.21], "Ge33": [8.48, 6.65, 0.13], "Ge35": [9.85, 2.47, 10.29], "O36": [4.56, 1.21, 11.51], "O38": [9.58, 7.82, 4.15], "O39": [3.06, 8.67, 5.79], "O40": [5.21, 6.92, 7.12], "O41": [9.06, 0.75, 2.61], "O42": [11.23, 8.96, -0.04], "O43": [8.26, 9.52, 10.59], "O45": [1.96, 5.77, 6.0], "O46": [5.77, 11.34, 6.59], "O47": [8.33, 10.48, 4.19], "O48": [10.77, 12.08, 7.38], "O49": [1.84, 1.23, 2.92], "O50": [0.87, 10.82, 1.5], "O51": [10.08, 6.42, 0.75], "O53": [7.49, 5.25, 0.38], "O54": [5.7, 9.46, 11.9], "O55": [7.29, 8.34, 5.63], "O57": [2.94, 5.42, 8.47], "O59": [11.74, 8.13, 2.19], "O60": [10.27, 8.51, 9.01], "O61": [5.16, 6.33, 9.89], "O62": [7.78, 2.81, 6.73], "O63": [5.81, 10.36, 9.29], "O66": [6.52, 1.53, 3.79], "O67": [5.94, 1.02, 9.0], "O68": [3.29, 10.77, 10.84], "O69": [-0.08, 6.71, 10.7], "O70": [10.57, 3.15, 6.23], "O71": [7.41, 2.75, 1.54], "O72": [0.56, 8.34, 4.79], "O73": [2.12, 3.56, 1.22], "O74": [8.58, 6.7, 10.64], "O75": [0.69, 10.08, 6.96], "O77": [2.97, 7.95, 10.82], "O78": [5.73, 4.0, 5.1], "O79": [4.36, 1.58, 5.57], "O80": [1.1, 7.54, 8.22], "O81": [4.97, 7.11, 0.47], "O82": [5.51, 9.13, 2.41], "O83": [9.94, 9.52, 6.34], "O84": [9.43, 3.21, 11.81], "O87": [1.95, 0.86, 0.19], "O89": [2.93, 11.48, 6.25], "O90": [5.55, 4.25, 7.94], "O91": [11.18, 11.27, 4.51], "O92": [9.12, 0.76, 5.25], "O93": [7.56, 7.89, 8.35], "O94": [8.8, 1.23, 9.76], "O95": [2.74, 9.34, 3.1], "O96": [2.49, 6.61, 3.6], "O97": [8.76, 3.23, 4.07], "O99": [10.04, 10.5, 2.23], "O100": [0.85, 9.5, 10.01], "O101": [10.0, 3.71, 9.07], "O102": [11.73, 5.33, 7.68], "O103": [8.14, 11.12, 8.03], "O105": [3.2, 9.57, 8.35], "O107": [6.74, 2.82, 11.06], "Bi108": [9.79, -0.57, 9.31]}}]}